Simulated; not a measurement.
{"material": "amorphous Si₈₁Al₁₂Zr₇ oxynitride with 66% N", "nominal_atomic_percent": {"Al": 4.88, "N": 39.16, "O": 20.17, "Si": 32.94, "Zr": 2.85}, "how_its_cells_were_made": "The learned potential PET-MAD-S 1.6 cooled 6 melts of about 101 atoms (starting temperature 3700 to 4100 K) at 82 to 90 K/ps, with its pressure corrected to DFT's, to 45% of their starting temperature, and then to 300 K in a few ps. VASP, in r²SCAN+rVV10 without spin, then relaxed each glass's atoms and volume at 0 K. Springs kept the hot anions from pairing. So fast a quench leaves more disorder than a real glass has, and the composition may really crystallise or unmix.", "cell": "Number 1 of 6. One cell's values scatter about the glass's.", "atoms_in_the_cell": {"Al": 5, "N": 39, "O": 21, "Si": 33, "Zr": 3}, "structure": {"method": "A learned potential's quench, last relaxed in r²SCAN+rVV10 by our DFT code.", "cubic_cell_side_angstrom": 10.567, "positions_angstrom": {"Al": [[2.12, 8.89, 6.84], [0.2, 9.19, 4.84], [1.74, 4.04, 7.46], [2.49, 1.16, 6.25], [5.68, 8.87, 6.63]], "N": [[3.88, 8.62, 6.35], [2.25, 4.08, 3.61], [9.58, 9.18, 6.32], [4.26, 8.54, 1.4], [5.58, 10.38, 10.15], [6.76, 1.31, 2.21], [6.86, 1.6, 5.01], [10.5, 8.56, 9.95], [8.45, 3.73, 5.9], [1.88, 1.85, 9.97], [4.69, 7.53, 4.0], [6.66, 5.6, 7.2], [0.29, 2.61, 4.88], [2.64, 9.71, 10.04], [5.15, 10.31, 3.61], [3.6, 0.74, 1.5], [0.3, 2.92, 7.71], [1.0, 7.5, 7.63], [2.77, 1.22, 4.36], [5.77, 4.17, 5.11], [1.08, 1.65, 2.12], [9.47, 0.18, 0.88], [1.11, 10.46, 6.18], [1.17, 5.0, 1.1], [8.66, 4.91, 1.07], [8.66, 7.29, 8.14], [8.1, 10.1, 9.31], [10.25, 4.99, 3.34], [9.0, 1.22, 6.78], [7.8, 6.34, 3.7], [1.66, 7.79, 5.1], [6.11, 8.15, 8.32], [10.11, 3.21, 10.55], [7.28, 3.71, 3.07], [7.18, 8.05, 5.57], [0.18, 0.41, 8.8], [9.7, 6.57, 5.72], [2.17, 7.15, 0.08], [1.24, 5.01, 5.95]], "O": [[3.46, 5.94, 2.15], [3.82, 5.89, 5.59], [4.72, 2.53, 3.22], [9.53, 8.07, 3.67], [10.51, 5.95, 9.56], [5.64, 3.73, 0.88], [0.17, 0.04, 3.65], [6.75, 8.45, 2.57], [7.95, 10.02, 3.95], [6.86, 5.77, 9.82], [4.45, 6.05, 10.42], [3.13, 3.37, 1.24], [2.96, 0.44, 7.79], [7.53, 2.63, 10.28], [2.95, 2.9, 6.63], [8.51, 4.25, 8.6], [6.25, 5.96, 1.74], [6.72, 2.62, 7.5], [2.19, 4.8, 8.96], [6.39, 10.51, 7.26], [1.11, 9.36, 1.63]], "Si": [[9.64, 10.02, 9.91], [6.74, 0.49, 3.71], [10.23, 4.41, 1.47], [2.51, 4.63, 2.06], [1.14, 1.5, 3.85], [4.01, 0.96, 3.18], [6.53, 9.67, 8.92], [6.06, 2.86, 2.22], [3.43, 7.51, 5.12], [8.58, 3.86, 10.17], [0.8, 4.24, 4.47], [2.42, 1.94, 1.03], [10.17, 10.57, 7.06], [8.68, 7.79, 6.49], [7.19, 3.3, 4.74], [7.56, 5.26, 2.39], [1.45, 5.67, 10.09], [0.8, 6.64, 6.16], [9.81, 2.68, 6.34], [7.8, 8.35, 3.84], [7.49, 4.11, 7.34], [10.26, 7.34, 8.76], [4.12, 10.0, 0.42], [1.44, 8.66, 0.17], [2.04, 0.4, 9.1], [5.77, 5.3, 0.35], [3.64, 7.0, 0.91], [9.45, 6.34, 4.07], [0.33, 2.32, 9.32], [0.21, 0.13, 1.93], [5.16, 8.68, 2.89], [7.26, 1.29, 6.67], [7.03, 6.71, 8.45]], "Zr": [[3.76, 3.88, 5.03], [5.97, 6.17, 5.23], [7.42, 0.82, 0.37]]}}, "density": {"method": "The volume that VASP's r²SCAN+rVV10 gave after the learned potential's quench.", "known_error": "It was 4% from the measured density (root mean square) in 45 oxide glasses and dense films.", "g_per_cm3": 3.12}, "thermal_conductivity": {"method": "Calculated by the harmonic theory of Allen and Feldman, in r²SCAN+rVV10 without spin, by our plane-wave PAW DFT code. That relaxed the cell's atoms again at its volume, to 0.003 eV/Å, and found its force constants by perturbation theory, at 500 eV and Γ. They were interpolated to 4×4×4 wavevectors, with the long-ranged forces of the Born charges. A mode's diffusivity sums its couplings to the others by the heat flux, and we gave that sum's delta function a Gaussian's standard deviation of 1.7 meV, which is four spacings of the lower half of the modes. The modes have Bose–Einstein statistics, and the structure is frozen at every temperature. Anharmonicity, the long free paths of sound waves, any electrons' heat and a film's interfaces are left out.", "known_error": "It usually reads low, and it failed its check on films. For about 55 bulk oxide glasses at room temperature, it gave a median 0.8 of the measured value, and 0.65 to 1.1 for eight in ten. About a quarter of those were measured as diffusivities, which we multiplied by our own heat capacities. For 19 oxide and nitride films the median was 0.8 too, but that range was 0.5 to 1.6, and it predicted the changes between one laboratory's films no better than assuming none. In–Zn and In–Ga–Zn oxides read 0.45 to 0.75, and no oxide of Hf or Zr could be checked. Other temperatures are nearly unchecked, and the cold values can be much lower still, as Si₃N₄'s was at 100 K.", "at_300_k_w_per_m_k": 1.12, "along_x_y_and_z_at_300_k_w_per_m_k": [1.02, 1.21, 1.13], "by_temperature_w_per_m_k": {"100 K": 0.42, "150 K": 0.669, "200 K": 0.862, "250 K": 1.01, "300 K": 1.12, "400 K": 1.27, "500 K": 1.36, "600 K": 1.42}}, "dielectric_response": {"method": "Perturbation theory in r²SCAN+rVV10 by our DFT code, on a shifted 2×2×2 mesh, with the ions' part from the harmonic modes at Γ. One soft mode can dominate that part in a cell.", "known_error": "These weren't themselves checked against measurements. In 356 oxide cells both constants were a median 2% above those of a method in VASP, whose static constant erred by about 25% against measured oxides. That one was 1.6 to 1.8 times too high for five of nine films with much La or Zr, and only 0.4 to 0.6 of the four highest measured constants, those of Nb₂O₅, SrTa₂O₆, LaLuO₃ and a bismuth borate.", "electronic_dielectric_constant": 3.72, "static_dielectric_constant": 9.05, "mean_born_charges_e": {"Al": 2.83, "N": -2.42, "O": -1.97, "Si": 3.28, "Zr": 4.4}}, "run_times": ["r²SCAN+rVV10 relaxation, perturbation theory with a field and Allen–Feldman sums in our DFT code (101 atoms): 412 s on 16 vCPUs (AMD EPYC)."]}